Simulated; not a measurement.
{"step": "Hf(NH2)Br2* → HfBr2* + NH2*", "face": "HfN(100)", "about": "Part of a network of reactions for the thermal atomic layer deposition of HfN on itself. The slab was cut from the crystal at rev-vdW-DF2's lattice (a = 4.529 Å), and is 6.9 Å thick, with its lowest 50% of atoms held and Hf and N outermost. In rev-vdW-DF2 it had the lowest surface energy of 6 endings with the film's own formula, of 6 low-index faces that aren't polar, each in its smallest cell. In rev-vdW-DF2's tests of this slab with Cl, CO and an adatom, a finer k-mesh than the energies' moved an energy of adsorption by up to 0.02 eV (1.1%), a wider cell (where the site was the same) by 0.01 eV (0.6%), and more held layers by 0.07 eV (3.0%), where the percentages are of those energies' mean size. Its low work function can bring the program's warning of density in the vacuum, but 7.5 Å more vacuum moved the energies of NH₃, NH₂ and Br by at most 0.001 eV (0.1% of their binding). Vibrations are taken on a rigid slab, so by the reduced mass the stretch of a bond to one of its N, other than H's, can be a quarter or more too low.", "method": "Plane-wave PAW DFT in our DFT code. rev-vdW-DF2 made the structures and vibrations, from starts that learned potentials proposed, and r²SCAN+rVV10, optB88-vdW and RPBE are single points on those structures. optB88-vdW is close kin to rev-vdW-DF2, so their agreement shows little, and RPBE has no dispersion, so it binds large fragments too weakly. A star marks what is adsorbed. Each fragment is alone in its cell on a clean face, where a film that grows is crowded and rough. Energies are electronic, with no zero-point energy unless they say so. The slab is Hf40N40, with its lowest 40 atoms held, in a cell of 1.03 nm² by 25 Å, with a dipole correction. Its k-mesh is 2×2 shifted for structures and 3×3 for energies, which are extrapolated from a Gaussian smearing of 0.2 eV. Each energy had a search for lower electronic states. rev-vdW-DF2's also tested for a magnet, and the other methods have spin only where it found one. Wavenumbers are with the slab held still, so by the reduced mass the stretch of a bond to one of its atoms is too low, by up to about half where that atom is much the lighter. Reactants and products are each at their lowest found, and apart, from runs that aren't among those timed here. Atoms count as bonded within 1.22 times the sum of their covalent radii plus 0.1 Å, and hollows of different stacking aren't told apart.", "search": "The learned potential PET-MAD began 18 scans and 40 guesses with the bonds half made, and refined the lowest, which it also tried at 24 other places. Another learned potential climbed from 32 copies of the lowest tops. DFT tried 2 of the lowest paths, and a lower one may exist. Moves between sites and conformers are taken to be faster than the step. One calculator jumped between all these structures, which is the likely cause of any warning on its trajectory's energy.", "known_errors": ["Against 15 barriers of small molecules on Ru, Rh, Ir and NiAl, derived from measurements (three are those of functionals that match molecular beams, one of them RPBE), the mean absolute error was 0.41 eV (46% of the mean size) in rev-vdW-DF2, 0.50 (55%) in r²SCAN+rVV10, 0.35 (39%) in optB88-vdW and 0.16 (18%) in RPBE. On average rev-vdW-DF2 put the 7 from the gas 0.56 eV (77%) too low, the 5 splittings on the surface 0.29 eV (31%) too low and the 3 recombinations 0.28 eV (22%) too high. In rev-vdW-DF2, 29 differences between them of over 0.2 eV (0.87 on average) were 58% off, and 86% had the right sign. So rev-vdW-DF2 missed our pass mark (0.2 eV and 25%, with differences under 50% off and 85% right in sign). RPBE met it. Trends between faces are barely tested. No measured case had a halogen, a precursor or a large ligand, or was on Mo or a silicide.", "In all 26 whole reactions that were checked against tabulated enthalpies (of metal halides, carbonyls and RuO₄), all four methods put the way from the gaseous precursor to the film too far uphill, by a mean 1.6 to 1.9 eV a molecule (47% to 57% of the mean size). Their spread doesn't show this error, and how it's shared among the steps is unknown.", "A random 162 steps were searched again on PET-MAD alone, about three times as hard and from another seed. In rev-vdW-DF2 its top was over 0.1 eV lower (about 14% of a typical barrier) in 24, and that much higher in 11. Only 10 of the lower ones were converged saddles that lead to the products, and those were at most 0.5 eV lower.", "As a test of the program alone, VASP made r²SCAN+rVV10 single points on the same structures for 1099 steps of smaller fragments without spin. Its barriers differed from our DFT code's by a mean 0.004 eV (0.6% of their mean size), and by at most 0.03."], "outcome": "The top is a saddle that was converged on DFT's forces, with a negative curvature along its mode. DFT relaxations from its two sides gave the structures before and after it. Those could stop at 0.05 eV/Å, so either may be a shelf and no true minimum.", "top_above_the_reactants_eV": {"rev-vdW-DF2": 0.99, "r²SCAN+rVV10": 1.1, "optB88-vdW": 0.95, "RPBE": 0.98, "range": "0.15 eV, 15% of their mean size (0.15 eV without RPBE)"}, "reaction_energy_eV": {"rev-vdW-DF2": 0.52, "r²SCAN+rVV10": 0.55, "optB88-vdW": 0.48, "RPBE": 0.5, "range": "0.07 eV, 14% of their mean size (0.07 eV without RPBE)", "signs": "agree"}, "rates": {"about": "By transition-state theory, at kT/h over the highest in free energy of the top and the two sides, with no tunnelling, diffusion or count of equivalent paths. Where two fragments meet, a constant is per site, and is to be multiplied by both coverages. The adsorbate's atoms vibrate harmonically on a rigid slab, with imaginary modes and those under 50 cm⁻¹ raised to that, which understates the entropy of what is loosely bound.", "°C": [200, 300, 400], "forward": {"rev-vdW-DF2_zero_point_change_to_the_top_eV": -0.03, "rev-vdW-DF2_prefactor_over_the_top_at_300_°C_per_s": "5.7e+12", "log10_rate_constant_per_s": {"rev-vdW-DF2": [2.4, 4.3, 5.6], "r²SCAN+rVV10": [1.3, 3.3, 4.8], "optB88-vdW": [2.8, 4.6, 5.8], "RPBE": [2.6, 4.4, 5.7], "range": [1.5, 1.3, 1.0], "range_without_RPBE": [1.5, 1.3, 1.0]}}, "backward": {"rev-vdW-DF2_zero_point_change_to_the_top_eV": -0.04, "rev-vdW-DF2_prefactor_over_the_top_at_300_°C_per_s": "8.3e+12", "log10_rate_constant_per_s": {"rev-vdW-DF2": [8.2, 9.1, 9.7], "r²SCAN+rVV10": [7.4, 8.4, 9.1], "optB88-vdW": [8.2, 9.1, 9.7], "RPBE": [8.2, 9.0, 9.7], "range": [0.8, 0.7, 0.6], "range_without_RPBE": [0.8, 0.7, 0.6]}}}, "in_rev-vdW-DF2": {"apart": {"Hf(NH2)Br2*": "Hf to 4 Hf and 1 N; Br to 1 Hf (×2); N to 1 Hf", "HfBr2*": "Hf to 4 Hf and 1 N; Br to 1 Hf (×2)", "NH2*": "N to 2 Hf"}, "along_the_path": {"before": {"eV_against_the_top_on_the_structures_mesh": -0.89, "parting_Hf1–N4_Å": 2.22, "bonded": "Hf to 4 Hf and 1 N; Br to 1 Hf (×2); N to 1 Hf"}, "top": {"eV_against_the_top_on_the_structures_mesh": 0.0, "parting_Hf1–N4_Å": 3.16, "bonded": "Hf to 4 Hf and 1 N; Br to 1 Hf (×2); N to 1 Hf"}, "after": {"eV_against_the_top_on_the_structures_mesh": -0.46, "parting_Hf1–N4_Å": 3.88, "bonded": "Hf to 4 Hf and 1 N; Br to 1 Hf (×2); N to 2 Hf"}}, "at_the_top": {"bonds_to_the_slab_Å": {"Hf1–N(s)": [2.1], "Hf1–Hf(s)": [3.0, 3.13, 3.17, 3.2], "Br2–Hf(s)": [2.83], "Br3–Hf(s)": [2.83], "N4–Hf(s)": [2.18]}, "own_bonds_Å": {"Hf1–Br2": 2.6, "Hf1–Br3": 2.62, "N4–H5": 1.02, "N4–H6": 1.02}, "bader_charge_e": -0.83, "bader_charges_e": {"Hf1": 1.16, "Br2": -0.68, "Br3": -0.68, "N4": -1.29, "H5": 0.32, "H6": 0.34}, "work_function_eV": {"clean": 2.87, "with_it": 3.36}, "d_band_centre_of_the_bonded_atoms_when_clean_eV": 1.44, "largest_move_of_a_slab_atom_Å": 0.23, "wavenumbers_cm-1": "201i 44 55 58 80 98 100 142 165 179 207 432 466 518 590 1496 3359 3458", "structure_Å": "Hf1 0.00 0.00 2.09; Br2 -2.20 1.18 2.79; Br3 2.30 -1.07 2.77; N4 2.03 2.43 2.05; H5 1.79 3.19 2.70; H6 2.52 1.71 2.59; Hf(s) -1.98 1.17 -0.03; Hf(s) -0.96 -1.94 0.01; Hf(s) 1.14 2.21 0.07; Hf(s) 2.14 -0.92 -0.05; N(s) 0.09 0.15 0.00"}}, "run_times": ["a search for a fragment's poses with the learned potential PET-MAD (86 atoms): 499 s on 16 vCPUs (Intel Xeon).", "a search for a step's saddles with the learned potential PET-MAD (86 atoms): 476 s on 16 vCPUs (Intel Xeon).", "rev-vdW-DF2 search for a saddle and its ends in our DFT code, with the learned potential PET-MAD choosing the steps (86 atoms): 1,162 s on 16 vCPUs (AMD EPYC).", "rev-vdW-DF2 relaxation of a slab in our DFT code (80 atoms): 41 s on 16 vCPUs (AMD EPYC).", "rev-vdW-DF2 single point on a slab in our DFT code, with a search for lower electronic states, 3 runs (80 to 86 atoms): 50 to 641 s each on 16 vCPUs (AMD EPYC, Intel Xeon).", "r²SCAN+rVV10 single point on a slab in our DFT code, with a search for lower electronic states, 2 runs (80 to 86 atoms): 185 to 214 s each on 16 vCPUs (AMD EPYC).", "optB88-vdW single point on a slab in our DFT code, with a search for lower electronic states, 2 runs (80 to 86 atoms): 68 to 225 s each on 16 vCPUs (AMD EPYC, Intel Xeon).", "RPBE single point on a slab in our DFT code, with a search for lower electronic states, 2 runs (80 to 86 atoms): 58 to 60 s each on 16 vCPUs (AMD EPYC).", "searches for saddles and their ends with a learned potential, and not DFT (86 atoms): 27 s on one shared H100.", "rev-vdW-DF2 force constants of an adsorbate by finite differences in our DFT code (86 atoms): 966 s on 16 vCPUs (Intel Xeon)."]}